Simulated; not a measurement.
{"subject": "Segregation of H to the coincidence interface of Cu(111) with N-terminated WC-type TaN(0001)", "series": ["Guests at the coincidence interface of Cu(111) with N-terminated WC-type TaN(0001), in which the guest changes", "H at the interfaces of Cu (fcc), in which the other material or the faces that meet changes"], "method": "Plane-wave PAW r²SCAN, at a cutoff of 510 eV, with no spin–orbit coupling, zero-point energy or entropy. The periodic cell has 147 sites and one guest for every 0.66 nm² of the interface, 8.8 Å from its images. Its size is fixed, and its second interface, whose atoms are held, is 14.0 Å away across the Cu. The learned potential PET-MAD proposed forms at the interface from 50 starts, and from more in a second search. r²SCAN relaxed 9 of those forms, mostly the likeliest to be lowest. The perfect crystal, in a cell of 108 sites, was searched likewise. The starts had the guest both on sites and in holes, and an atom that it replaces goes to the perfect crystal. One of the forms at the interface came instead from our search for this guest's hops. A guest beside a vacancy wasn't tried, and a large one may lie lower there. Nor was it tried on the sites of the TaN or inside that, where it may lie lower. Relaxations ran to 0.015 eV/Å, looser than the program's default, on 6 k-points with a Gaussian smearing of 0.25 eV. Each energy is a single point on 35 k-points, at a smearing of 0.15 eV, with a search for lower electronic states, extrapolated to no smearing. In those the program solves a few k-points and interpolates to the rest, which isn't its default, and the search's trials take a coarser mesh. The other cells' meshes are about as dense. The other methods are such single points on r²SCAN's lowest structures, scaled to their own volume of Cu: PBEsol (480 eV, lengths × 0.9964) and RPBE (480 eV, lengths × 1.0269). Neighbours are an element's atoms up to 1.25 times as far as its nearest. A segregation energy is a form's energy less that of the guest's lowest form in the perfect crystal, so a negative one means that the interface binds it. Whether the guest would dissolve or precipitate isn't tested.", "known_errors": "In our tests on 6 cases at interfaces, twice the area moved the lowest segregation energy by 0.04 eV on average (8% of the mean size, and at most 0.11 eV), and the change in the work of separation by 0.07 eV on average (8% of the mean size, and at most 0.18 eV). Harder searches on other potentials found a form over 0.05 eV lower, in the bulk or at the interface, in none of 20 random cases, and on the faces in 4 of 20. None of those tests had a compound wire or SiO2. ", "lab_check": "Too few measurements could be compared to pass or fail our segregation energies at interfaces. Against the only one, a loosely measured enthalpy at Al's interface with Al₂O₃, r²SCAN bound the guest too weakly, by 57% of the measured size.", "clean_interface": {"method": "r²SCAN", "surface_cells_of_wire_and_partner": [4, 3], "angle_between_their_shortest_lattice_vectors_deg": 30.0, "wire_strain_percent": 0, "partner_principal_strains_percent": [-0.6, -0.6], "wire_thickness_A": 14.0, "partner_thickness_A": 9.9, "wire_atoms_in_a_full_layer": 12, "wire_atoms_added_at_the_interface": 0, "wires_outer_layers": [{"atoms": 12, "spacing_from_the_partners_first_layer_A": 1.65}], "pairs_across_the_interface": {"Cu-N": {"shortest_A": 1.88, "within_2.44_A": {"pairs_per_nm2": 31.6, "mean_A": 2.1}}, "Cu-Ta": {"shortest_A": 2.92, "within_3.62_A": {"pairs_per_nm2": 40.6, "mean_A": 3.34}}}, "work_of_parting_one_layer_within_the_wire_J_m2": 3.32, "found_by": "learned potentials' searches over translations and the number of the wire's atoms, with the lowest forms relaxed in r²SCAN. The orientation and termination were chosen, and the interface was kept sharp."}, "in_the_perfect_crystal": [{"form": "interstitial", "r²SCAN": {"nearest_site_of_the_clean_cell_A": 1.79, "guest_to_neighbours_A": {"Cu": [1.83, 1.83, 1.83, 1.83, 1.83, 1.83]}, "guest_Voronoi_volume_A3": 6.1, "largest_move_of_the_host_A": 0.04, "guest_Bader_charge_e": -0.28}}, {"form": "interstitial", "r²SCAN": {"nearest_site_of_the_clean_cell_A": 1.55, "guest_to_neighbours_A": {"Cu": [1.64, 1.64, 1.64, 1.64]}, "guest_Voronoi_volume_A3": 7.0, "largest_move_of_the_host_A": 0.09, "guest_Bader_charge_e": -0.3, "above_the_lowest_eV": 0.21}}], "at_the_interface": [{"form": "in place of Cu, 0.2 Å from the plane (the tightest site)", "such_places_per_nm2": 4.52, "r²SCAN": {"site_without_the_guest": {"neighbours": "1 N at a mean 1.88 Å and 9 Cu at a mean 2.50 Å", "Voronoi_volume_A3": 10.5}, "guest_off_that_site_A": 0.81, "guest_to_neighbours_A": {"N": [1.02]}, "guest_Voronoi_volume_A3": 9.9, "largest_move_of_the_host_A": 0.1, "guest_Bader_charge_e": 0.36, "segregation_energy_eV": -0.56}}, {"form": "interstitial, 3.9 Å from the plane", "such_places_per_nm2": 13.55, "r²SCAN": {"nearest_site_of_the_clean_cell_A": 1.77, "guest_to_neighbours_A": {"Cu": [1.8, 1.82, 1.82, 1.83, 1.84, 1.86]}, "guest_Voronoi_volume_A3": 6.1, "largest_move_of_the_host_A": 0.05, "guest_Bader_charge_e": -0.28, "segregation_energy_eV": 0.0}}, {"form": "interstitial, 1.9 Å from the plane", "such_places_per_nm2": 13.55, "r²SCAN": {"nearest_site_of_the_clean_cell_A": 1.72, "guest_to_neighbours_A": {"Cu": [1.76, 1.79, 1.82, 1.83, 1.84, 1.9]}, "guest_Voronoi_volume_A3": 6.1, "largest_move_of_the_host_A": 0.05, "guest_Bader_charge_e": -0.27, "segregation_energy_eV": 0.06}}, {"form": "interstitial, 1.9 Å from the plane", "such_places_per_nm2": 4.52, "r²SCAN": {"nearest_site_of_the_clean_cell_A": 1.76, "guest_to_neighbours_A": {"Cu": [1.81, 1.81, 1.81, 1.86, 1.87, 1.87]}, "guest_Voronoi_volume_A3": 6.2, "largest_move_of_the_host_A": 0.05, "guest_Bader_charge_e": -0.26, "segregation_energy_eV": 0.18}}, {"form": "interstitial, 2.5 Å from the plane", "such_places_per_nm2": 4.52, "r²SCAN": {"nearest_site_of_the_clean_cell_A": 1.51, "guest_to_neighbours_A": {"Cu": [1.59, 1.63, 1.63, 1.63]}, "guest_Voronoi_volume_A3": 6.7, "largest_move_of_the_host_A": 0.12, "guest_Bader_charge_e": -0.3, "segregation_energy_eV": 0.2}}, {"form": "off its site, 1.8 Å from the plane, with one Cu site left empty 1.7 Å away", "such_places_per_nm2": 13.55, "r²SCAN": {"site_without_the_guest": {"neighbours": "2 N at a mean 2.13 Å, 9 Cu at a mean 2.54 Å and 3 Ta at a mean 3.39 Å", "Voronoi_volume_A3": 10.9}, "guest_off_that_site_A": 1.7, "guest_to_neighbours_A": {"Cu": [1.75, 1.75, 1.82, 1.84, 1.86]}, "guest_Voronoi_volume_A3": 8.3, "largest_move_of_the_host_A": 0.09, "guest_Bader_charge_e": -0.26, "segregation_energy_eV": 0.2}}], "lowest_form": {"segregation_energy_eV": {"r²SCAN": -0.56, "PBEsol": -0.42, "RPBE": -0.58}, "agreement": "The methods agree on the sign. In r²SCAN, PBEsol and RPBE the interface binds the guest. They span 0.16 eV, or 28% of the largest."}, "cohesion": {"method": "The cell is parted between its two materials by 13 Å of vacuum, with a dipole correction, and relaxed. The change in the work of separation is the guest's energy on the faces less that in its lowest form at the interface (Rice and Wang's measure), so a positive one strengthens it and a negative one embrittles it. This is ideal brittle parting, with no plasticity, and it matters only as far as the guest gathers there. r²SCAN relaxed 4 of the potential's forms on the faces. The two materials stay joined at the cell's second interface.", "lab_check": "This sort missed its lab check, of the sign of a guest's effect on adhesion. With the guest in the lowest form that counted on either face, r²SCAN (in some cases r²SCAN+rVV10) had the right sign in 12 of 13 cases where it lowers a measured adhesion, and in 6 of 11 where it raises one (3 of 11 before we found values on oxides' faces unsound, and stopped counting them). With the guest kept on the wire's face those were 9 of 13 and 9 of 11. Most of the measurements are loose, and a bare face can be far more reactive than a real one.", "doubts": ["Some of these results are doubtful; see the notes after them."], "with_the_guest_on_the_face_of_the_wire": {"form": "added, 1.0 Å beyond the outermost plane of the face of Cu", "r²SCAN": {"guest_to_neighbours_A": {"Cu": [1.73, 1.73, 1.73]}, "largest_move_of_the_host_A": 0.05, "guest_Bader_charge_e": -0.3, "change_in_work_function_eV": -0.02, "segregation_energy_eV": -0.77}, "change_in_work_of_separation_eV_per_guest": {"r²SCAN": -0.21, "PBEsol": -0.25, "RPBE": -0.06}, "at_this_coverage": {"r²SCAN": {"J_m2": -0.05, "percent_of_the_clean_work": -2.1}}, "agreement": "The methods agree on the sign. In r²SCAN, PBEsol and RPBE it lowers the work of this parting, which isn't the easiest. They span 0.19 eV, or 76% of the largest."}, "with_the_guest_on_the_face_of_the_other_material": {"form": "added, 1.1 Å beyond the outermost plane of the face of TaN", "r²SCAN": {"guest_to_neighbours_A": {"N": [1.02]}, "largest_move_of_the_host_A": 0.1, "guest_Bader_charge_e": 0.44, "change_in_work_function_eV": -0.52, "segregation_energy_eV": -1.65}, "change_in_work_of_separation_eV_per_guest": {"r²SCAN": -1.09, "PBEsol": -1.13, "RPBE": -0.94}, "at_this_coverage": {"r²SCAN": {"J_m2": -0.26, "percent_of_the_clean_work": -11.0}}, "agreement": "The methods agree on the sign. In r²SCAN, PBEsol and RPBE it lowers the work of separation of the interface. They span 0.19 eV, or 17% of the largest."}, "notes_on_the_results": {"doubts": ["So its faces are metastable, and the value of a guest that disturbs them is unsure by up to about 1.1 eV."]}}, "structure": {"about": "The lowest form at the interface, relaxed in r²SCAN, in Å, from the guest outwards. The interface is normal to z.", "cell": [[7.585, 4.379, 0.0], [-7.585, 4.379, 0.0], [0.0, 0.0, 23.935]], "atoms": "H 0.00 0.00 0.00; N 0.00 0.00 1.02; Cu -1.22 2.13 -0.59; Cu -1.23 -2.12 -0.59; Cu 2.46 -0.01 -0.59; Cu -2.59 -0.01 -0.59; Cu 1.29 2.24 -0.59; Cu 1.30 -2.24 -0.59; Ta 1.70 0.00 2.22; Ta -0.85 -1.47 2.22; Ta -0.85 1.47 2.22; Cu -1.26 0.70 -2.64; Cu 1.24 0.74 -2.64; Cu 0.02 -1.45 -2.64; N 0.00 -2.90 0.94; N 2.51 1.46 0.94; N -2.52 1.45 0.94; N 2.51 -1.46 0.95; N -2.52 -1.45 0.95; N 0.00 2.91 0.94; N 0.00 0.00 3.68; Cu 0.00 2.92 -2.65; Cu -2.53 -1.46 -2.65; Cu 2.53 -1.46 -2.65; Ta 1.68 2.92 2.21; Ta -3.37 0.00 2.21; Ta 1.68 -2.92 2.21; Cu 3.82 2.14 -0.61; Cu 3.83 -2.15 -0.61; Cu -2.50 2.89 -2.72; Cu 3.76 0.71 -2.72; Cu -1.26 -3.62 -2.72; N 2.53 1.46 3.70; N 0.00 -2.92 3.70; N -2.53 1.46 3.70; N 0.00 2.92 3.70; N 2.53 -1.46 3.70; Cu 2.53 2.89 -2.72; Cu -3.77 0.74 -2.72; N -2.53 -1.46 3.70; Cu 1.24 -3.64 -2.72; Cu -1.26 -0.74 -4.73; Cu 0.00 1.46 -4.73; Cu 1.27 -0.73 -4.73; Ta 4.21 1.46 2.21; Ta 4.21 -1.46 2.21; Cu -5.06 0.00 -0.81; Cu 5.06 0.00 -0.81; N 5.06 0.00 1.06; N -5.06 0.00 1.06; Ta 1.68 0.00 5.12; Ta -0.84 -1.46 5.12; Ta -0.84 1.46 5.12; Cu -2.52 1.45 -4.77; Cu 2.52 1.45 -4.77; Cu 0.00 -2.91 -4.77; Ta 1.69 2.92 5.12; Ta 1.69 -2.92 5.12; Ta -3.37 0.00 5.12; Cu 1.26 3.65 -4.76; Cu -1.25 3.65 -4.76; Cu -3.79 -0.74 -4.76; Cu 3.79 -0.75 -4.76; N 5.06 0.00 3.71; N -5.06 0.00 3.70; N 0.00 0.00 6.53; Ta 4.21 -1.46 5.12; Ta 4.21 1.46 5.12; Cu 0.00 0.00 -6.81; Cu 5.05 1.46 -4.76; Cu -5.05 1.46 -4.77; Ta 6.75 0.00 2.21; N 2.53 1.46 6.54; N 0.00 -2.92 6.54; N -2.53 1.46 6.54; N 2.53 -1.46 6.54; N 0.00 2.92 6.54; N -2.53 -1.46 6.54; Cu 1.26 2.19 -6.82; Cu -1.26 2.19 -6.82; Cu 2.53 -0.01 -6.82; Cu -2.53 -0.01 -6.82; Cu 1.27 -2.19 -6.82; Cu -1.27 -2.19 -6.82; Cu 7.53 0.00 -0.61; Cu 3.78 2.18 -6.83; Cu -3.79 2.18 -6.83; Cu 0.00 -4.37 -6.83; Ta 1.69 0.00 8.03; Ta -0.85 -1.46 8.03; Ta -0.85 1.46 8.03; N 5.06 0.00 6.54; N -5.06 0.00 6.54; Ta 6.74 0.00 5.12; Cu 5.06 0.00 -6.83; Cu -5.06 0.00 -6.84; Ta 1.68 2.92 8.03; Ta 1.68 -2.92 8.03; Ta -3.37 0.00 8.03; Cu -1.27 0.73 -8.90; Cu 1.27 0.73 -8.90; Cu -0.01 -1.47 -8.90; N 0.00 0.00 9.18; Ta 4.21 -1.46 8.03; Ta 4.21 1.46 8.03; Cu 0.00 2.92 -8.88; Cu 2.53 -1.46 -8.88; Cu -2.53 -1.46 -8.88; Cu 2.52 2.91 -8.91; Cu 3.78 0.73 -8.90; Cu -2.53 2.91 -8.90; Cu 1.26 -3.65 -8.90; Cu -3.79 0.73 -8.91; Cu -1.26 -3.65 -8.91; N 2.53 1.46 9.29; N 0.00 -2.92 9.29; N -2.53 1.46 9.29; N 2.53 -1.46 9.30; N 0.00 2.92 9.30; N -2.53 -1.46 9.30; N 5.06 0.00 9.18; N -5.06 0.00 9.18; Ta 6.75 0.00 8.03; Cu 0.01 1.47 -10.95; Cu -1.29 -0.73 -10.95; Cu 1.27 -0.75 -10.95; Cu 0.00 0.00 11.05; Cu 2.47 0.00 10.85; Cu -1.24 2.14 10.85; Cu -1.24 -2.14 10.85; Cu 1.29 2.24 10.85; Cu 1.29 -2.24 10.85; Cu -2.58 0.00 10.85; Cu 2.52 1.46 -11.02; Cu -2.53 1.46 -11.02; Cu 0.00 -2.92 -11.02; Cu 3.77 -0.73 -10.95; Cu -1.26 3.63 -10.95; Cu -2.52 -2.91 -10.95; Cu 1.24 3.65 -10.95; Cu 2.54 -2.91 -10.95; Cu -3.79 -0.75 -10.95; Cu 3.82 2.14 10.85; Cu 3.82 -2.14 10.85; Cu 5.06 0.00 11.05; Cu -5.06 0.00 11.05; Cu 7.53 0.00 10.85"}, "run_times": ["relaxations with the learned potential PET-MAD, which propose the guest's sites, 4 runs (108 to 147 atoms): 102 to 413 s each on 16 vCPUs (AMD EPYC, Intel Xeon).", "r²SCAN relaxation, 15 runs (108 to 148 atoms): 88 to 1,869 s each on 8 vCPUs (AMD EPYC, Intel Xeon).", "r²SCAN single point, with a search for lower electronic states, in the DFT code, 3 runs (108 to 148 atoms): 36 to 189 s each on one H200.", "r²SCAN single point, with a search for lower electronic states, in the DFT code, 6 runs (109 to 148 atoms): 390 to 2,679 s each on 16 vCPUs (AMD EPYC, Intel Xeon).", "PBEsol stresses of the perfect crystal, for its lattice, in the DFT code (1 atoms): 4 s on 16 vCPUs (AMD EPYC).", "PBEsol single point, with a search for lower electronic states, in the DFT code, 5 runs (108 to 148 atoms): 22 to 58 s each on one H200.", "RPBE stresses of the perfect crystal, for its lattice, in the DFT code (1 atoms): 5 s on 16 vCPUs (AMD EPYC).", "RPBE single point, with a search for lower electronic states, in the DFT code, 4 runs (109 to 148 atoms): 28 to 109 s each on one H200.", "RPBE single point, with a search for lower electronic states, in the DFT code, 4 runs (108 to 148 atoms): 30 to 58 s each on one H100.", "r²SCAN single point, with a search for lower electronic states, in the DFT code, 5 runs (147 to 148 atoms): 56 to 198 s each on one H100.", "PBEsol single point, with a search for lower electronic states, in the DFT code, 3 runs (147 to 148 atoms): 33 to 52 s each on one H100.", "r²SCAN relaxation, in which at least one calculation stopped for want of memory: 234 s on 8 vCPUs (AMD EPYC).", "r²SCAN relaxation, 3 runs (147 to 148 atoms): 18 to 21 s each on one H200.", "r²SCAN relaxation, 3 runs (147 to 148 atoms): 23 to 30 s each on one H100."]}